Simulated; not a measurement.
{"formula": "AuOCl", "space_group": "R-3", "property": "phonon spectrum", "method": {"name": "harmonic phonons by finite displacements in r²SCAN", "program": "The DFT code for the forces and phonopy 4.13 for the interpolation, with our own scripts for the force constants and sums", "known_error": "In our tests of r²SCAN on insulators without moments, the highest optical frequency at Γ, without any longitudinal shift, was typically 1.3% from the measured one (91 crystals) and the entropy at 298 K 1.2% (62), with nine in ten within about 6 and 4%, but one soft polar mode was 30% too low."}, "notes": ["The force constants are from frozen waves at 4 distinct wavevectors, on a superlattice that is at least 12 Å across.", "The LO–TO splitting is from Born charges and ε∞ found by perturbation theory with r²SCAN.", "The optical frequencies at Γ are without the shift of the longitudinal modes.", "The sums over the modes are given whether or not the crystal survives to each temperature, and leave out anharmonicity and thermal expansion.", "An instability between the calculated wavevectors could be missed, as could a weak one to a uniform strain.", "The Debye temperature is that of a Debye spectrum with the same mean frequency, and can lie far from the usual one, which rests on the sound waves.", "The dispersion's lines are in the reciprocal axes of the conventional cell, and run from Γ up to the wave that doubles the primitive cell. A point with * is interpolated, which is least sure for the lowest branches, and can make a real mode imaginary. At ζ = 0 the longitudinal modes have their shift for that direction.", "Wavevectors q are in the reciprocal axes of the conventional cell. After ≡ comes the shortest equivalent one.", "The values leave out spin–orbit coupling.", "The remaining notes are on the crystal's structure and ground state.", "In our tests on compounds of Rh, Ir, Pd, Pt or Au with oxygen or a halogen, the gap in r²SCAN was typically 30 to 50% narrower than HSE06's, which may itself be too wide."], "structure": {"cell": {"a": 13.684, "c": 6.468}, "sites": [["Au", "18f", 0.0588, 0.4698, 0.1733], ["O", "18f", 0.0118, 0.5857, 0.1165], ["Cl", "18f", 0.0681, 0.1822, 0.8009]], "relaxed_in": "r²SCAN", "starting_structure": "a measured one from the Crystallography Open Database"}, "values": {"has_imaginary_modes": false, "highest_frequency_cm-1": 643, "optical_frequencies_at_gamma_cm-1": [68, 71, 71, 74, 75, 75, 91, 91, 100, 102, 105, 105, 120, 120, 124, 124, 126, 133, 136, 143, 143, 146, 146, 164, 170, 199, 199, 363, 368, 368, 369, 369, 373, 390, 390, 411, 414, 414, 437, 519, 519, 528, 550, 556, 556, 598, 624, 625, 625, 635, 635], "highest_longitudinal_frequency_at_gamma_cm-1": 641, "frequencies_at_zone_boundary_cm-1": {"q = (0, 1/2, 1) ≡ (1/2, 1/2, 0)": [26, 38, 45, 62, 67, 69, 73, 79, 80, 90, 90, 93, 95, 96, 107, 113, 124, 124, 125, 130, 131, 134, 136, 142, 142, 151, 164, 185, 198, 198, 364, 364, 365, 370, 374, 377, 388, 392, 409, 412, 425, 427, 521, 522, 523, 550, 559, 560, 613, 615, 622, 633, 633, 643], "q = (0, 0, 3/2) ≡ (0, 1, 1/2)": [33, 47, 47, 47, 47, 59, 59, 63, 75, 90, 98, 98, 99, 99, 113, 114, 116, 122, 122, 129, 129, 138, 139, 139, 142, 170, 170, 186, 186, 202, 361, 367, 367, 367, 367, 380, 383, 411, 411, 420, 420, 421, 522, 524, 524, 552, 552, 557, 612, 612, 625, 628, 639, 639], "q = (1/2, 0, 1/2)": [35, 44, 47, 50, 61, 70, 73, 77, 81, 82, 93, 95, 99, 105, 106, 114, 116, 122, 123, 125, 126, 133, 136, 145, 148, 150, 161, 186, 193, 202, 362, 365, 366, 368, 371, 375, 387, 397, 410, 416, 424, 433, 521, 522, 524, 556, 558, 558, 605, 617, 626, 628, 635, 635]}, "dispersion_cm-1": {"(ζ, 0, 0)": {"ζ = 0": [0, 0, 0, 68, 71, 71, 74, 75, 76, 91, 91, 100, 102, 105, 105, 120, 120, 124, 124, 126, 133, 136, 143, 143, 146, 147, 164, 170, 199, 199, 363, 368, 368, 369, 369, 373, 390, 392, 411, 414, 414, 437, 519, 519, 528, 550, 556, 565, 598, 624, 625, 635, 635, 641], "ζ = 3/4*": [34, 39, 46, 54, 66, 72, 73, 74, 80, 84, 90, 92, 98, 103, 106, 115, 122, 125, 125, 129, 131, 132, 138, 140, 143, 153, 160, 188, 197, 199, 364, 364, 365, 371, 373, 377, 388, 394, 403, 419, 421, 429, 521, 522, 524, 552, 557, 560, 610, 619, 622, 631, 638, 640], "ζ = 3/2": [26, 38, 45, 62, 67, 69, 73, 79, 80, 90, 90, 93, 95, 96, 107, 113, 124, 124, 125, 130, 131, 134, 136, 142, 142, 151, 164, 185, 198, 198, 364, 364, 365, 370, 374, 377, 388, 392, 409, 412, 425, 427, 521, 522, 523, 550, 559, 560, 613, 615, 622, 633, 633, 643]}, "(ζ, ζ, 0)": {"ζ = 0": [0, 0, 0, 68, 71, 71, 74, 75, 76, 91, 91, 100, 102, 105, 105, 120, 120, 124, 124, 126, 133, 136, 143, 143, 146, 147, 164, 170, 199, 199, 363, 368, 368, 369, 369, 373, 390, 392, 411, 414, 414, 437, 519, 519, 528, 550, 556, 565, 598, 624, 625, 635, 635, 641], "ζ = 1/3*": [20, 33, 50, 53, 60, 70, 76, 79, 81, 89, 91, 95, 95, 102, 109, 115, 122, 124, 125, 129, 132, 133, 138, 141, 143, 150, 164, 182, 198, 199, 363, 365, 366, 370, 373, 376, 388, 392, 410, 412, 420, 432, 520, 521, 525, 550, 558, 562, 606, 620, 624, 632, 635, 642], "ζ = 1/2": [26, 38, 45, 62, 67, 69, 73, 79, 80, 90, 90, 93, 95, 96, 107, 113, 124, 124, 125, 130, 131, 134, 136, 142, 142, 151, 164, 185, 198, 198, 364, 364, 365, 370, 374, 377, 388, 392, 409, 412, 425, 427, 521, 522, 523, 550, 559, 560, 613, 615, 622, 633, 633, 643]}, "(0, 0, ζ)": {"ζ = 0": [0, 0, 0, 68, 71, 71, 75, 75, 75, 91, 91, 100, 103, 105, 105, 120, 120, 124, 124, 126, 133, 136, 143, 143, 146, 146, 164, 170, 199, 199, 368, 368, 369, 369, 371, 373, 390, 390, 411, 414, 414, 437, 519, 519, 528, 556, 556, 568, 602, 624, 625, 625, 635, 635], "ζ = 3/4*": [40, 40, 59, 59, 65, 69, 74, 74, 81, 84, 91, 91, 96, 104, 104, 118, 120, 120, 126, 128, 128, 136, 137, 137, 147, 151, 151, 192, 198, 198, 364, 366, 366, 372, 372, 372, 392, 392, 400, 423, 423, 430, 521, 521, 524, 557, 557, 557, 610, 619, 619, 629, 637, 637], "ζ = 3/2": [33, 47, 47, 47, 47, 59, 59, 63, 75, 90, 98, 98, 99, 99, 113, 114, 116, 122, 122, 129, 129, 138, 139, 139, 142, 170, 170, 186, 186, 202, 361, 367, 367, 367, 367, 380, 383, 411, 411, 420, 420, 421, 522, 524, 524, 552, 552, 557, 612, 612, 625, 628, 639, 639]}}, "density_of_states": {"bin_width_cm-1": 40, "percent_of_modes": [3, 12, 16, 18, 6, 1, 0, 0, 0, 14, 8, 0, 0, 10, 1, 11, 0]}, "mean_frequency_cm-1": 277, "mean_frequency_by_element_cm-1": {"Au": 145, "O": 501, "Cl": 184}, "debye_temperature_of_the_mean_frequency_K": 531, "widest_gap_cm-1": 159, "branch_groups": [{"branches": 30, "range_cm-1": [0, 202], "kinetic_energy_percent": {"Au": 54, "Cl": 43}}, {"branches": 12, "range_cm-1": [361, 437], "kinetic_energy_percent": {"O": 47, "Cl": 42, "Au": 11}}, {"branches": 3, "range_cm-1": [519, 528], "kinetic_energy_percent": {"O": 97}}, {"branches": 3, "range_cm-1": [550, 568], "kinetic_energy_percent": {"O": 93}}, {"branches": 6, "range_cm-1": [598, 643], "kinetic_energy_percent": {"O": 96}}], "zero_point_energy_meV_per_atom": 51.5, "vibrational_free_energy_meV_per_atom": {"50 K": 51, "100 K": 47, "200 K": 30, "298 K": 5, "600 K": -110, "1000 K": -320}, "vibrational_entropy_J_per_K_mol_atoms": {"50 K": 4.1, "100 K": 10.6, "200 K": 20.7, "298 K": 28.4, "600 K": 44.0, "1000 K": 56.4}, "isochoric_heat_capacity_J_per_K_mol_atoms": {"50 K": 6.8, "100 K": 11.9, "200 K": 17.6, "298 K": 20.6, "600 K": 23.6, "1000 K": 24.5}, "isochoric_specific_heat_at_298_K_J_per_g_K": 0.249, "mean_on_site_force_constant_N_per_m": {"Au": 405, "O": 253, "Cl": 102}, "rms_displacement_along_one_axis_at_298_K_Å": {"Au": 0.09, "O": 0.1, "Cl": 0.147}, "rms_displacement_along_one_axis_at_0_K_Å": {"Au": 0.031, "O": 0.052, "Cl": 0.063}, "rms_displacement_by_axis_at_298_K_Å": {"Au": {"c": 0.09, "perpendicular to c": 0.09}, "O": {"c": 0.102, "perpendicular to c": 0.099}, "Cl": {"c": 0.125, "perpendicular to c": 0.157}}}, "ground_state": {"method": "r²SCAN", "program": "dft", "energy_above_hull_meV_per_atom": 0, "magnetic_order": "none"}, "notes_on_the_results": {"notes": ["The zone's boundary is listed only where a wave doubles the cell. The softest mode there has 81% of its kinetic energy on Au and 12% on Cl."]}, "run_times": {"this_property": ["r²SCAN single point, 82 runs: from 10 s (18 atoms, 72 k-points) to 38 s (36 atoms, 36 k-points) on 16 vCPUs (AMD EPYC), summing to 35 min.", "r²SCAN DFPT permittivity and Born charges with their ground state (18 atoms, 80 k-points, further k-points of its own for the field's response): 20 s on 16 vCPUs (AMD EPYC).", "phonopy, phonon spectrum and thermal properties from given force constants (18 atoms): 15 s on 4 vCPUs (Intel Xeon).", "phonopy, phonon density of states from given force constants (18 atoms): 7 s on 4 vCPUs (Intel Xeon).", "phonopy, phonon dispersion from given force constants (18 atoms): 2 s on 4 vCPUs (Intel Xeon).", "Together these used 9.4 vCPU-hours."]}}